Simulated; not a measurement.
{"formula": "Li6Ag5Zn", "space_group": "C2/m", "property": "Bader charges", "method": {"name": "r²SCAN, with Bader's analysis of the density", "program": "our DFT code", "known_error": "In our tests on over 100 crystals, our DFT code's and VASP's mean charges of an element differed by 0.01 e in the median, and by about 0.3 e at most, in perchlorates, where our DFT code's match a calculation with all the electrons."}, "notes": ["Sites are numbered by element in the order of the structure's list, and are given only where an element's atoms differ by 0.05 e or more.", "A Bader charge is not an oxidation state: in a salt it's usually smaller, and in an alloy it also counts how the atoms share the space.", "Our own script averages the atoms' charges, and gives any maximum of the density on a bond between two like atoms of a non-metal or metalloid to those atoms.", "Electrons between the atoms, as in an electride, count as an atom's unless the density has a maximum there."], "structure": {"cell": {"a": 13.755, "b": 6.037, "c": 4.544, "beta": 101.57}, "sites": [["Li", "4g", 0, 0.2496, 0], ["Li", "8j", 0.1664, 0.2497, 0.6836], ["Ag", "2c", 0, 0, 0.5], ["Ag", "4i", 0.1679, 0, 0.1832], ["Ag", "4i", 0.3353, 0, 0.8142], ["Zn", "2d", 0, 0.5, 0.5]], "relaxed_in": "r²SCAN", "starting_structure": "a calculated one from the Alexandria database"}, "values": {"mean_charges_e": {"Li": 0.85, "Ag": -0.9, "Zn": -0.62}, "charges_of_unlike_sites_e": {"Ag1": -0.94, "Ag2": -0.85, "Ag3": -0.92}, "mean_basin_volumes_Å3": {"Li": 3.4, "Ag": 27.9, "Zn": 24.6}}, "ground_state": {"method": "r²SCAN", "program": "our DFT code", "energy_above_hull_meV_per_atom": 23, "magnetic_order": "none"}, "run_times": {"this_property": ["Our DFT code, r²SCAN single point with Bader charges (12 atoms, 540 k-points): 24 s on 16 vCPUs (Intel Xeon)."]}}